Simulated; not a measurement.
{"formula": "Pb3ZrTi2O9", "space_group": "Cm", "property": "effective masses", "method": {"name": "r²SCAN without spin–orbit coupling or phonons, as the bare bands' conductivity masses, averaged over each edge's carriers at 300 K", "program": "The DFT code and BoltzTraP2 26.3.1", "known_error": "In our tests against HSE06 with spin–orbit coupling, r²SCAN's mean masses were 8% off for the electrons of 12 semiconductors and 13% off for the holes of nine, which were mostly too light."}, "notes": ["A carrier's mass is the harmonic mean over directions.", "The distance to the next band is the least at one k-point, among the states within 0.1 eV of the edge.", "Spin–orbit coupling on its heavy atoms can change the masses markedly.", "Values are capped at 50 mₑ. A heavier mass is only rough, and the interpolation's noise can make it far too light.", "Coordinates of k are in the reciprocal axes of the conventional cell.", "The remaining notes are on the crystal's structure and ground state.", "The gap in r²SCAN is typically 20 to 30% too narrow, by our tests."], "caution": "Some of these results are doubtful; see the notes after them.", "values": {"electron_mass_mₑ": 1.1, "electron_masses_by_direction_mₑ": {"along b": 0.7, "at 33° from the normal to the ab plane": 0.78, "at 33° from a": "over 50"}, "electron_density_of_states_mass_mₑ": 3.3, "effective_density_of_conduction_states_at_300_K_per_cm3": 1.5e+20, "conduction_bottom_at": "Γ", "distance_to_the_next_conduction_band_eV": 0.51, "hole_mass_mₑ": 0.6, "hole_masses_by_direction_mₑ": {"along b": 0.47, "at 32° from the normal to the ab plane": 0.5, "at 32° from a": 1.2}, "hole_density_of_states_mass_mₑ": 1.0, "effective_density_of_valence_states_at_300_K_per_cm3": 2.7e+19, "valence_top_at": "zone-boundary point k = (0.5, 0.5, −0.5)", "distance_to_the_next_valence_band_eV": 0.58}, "structure": {"cell": {"a": 10.276, "b": 5.604, "c": 7.035, "beta": 94.12}, "sites": [["Pb", "2a", 0, 0, 0], ["Pb", "2a", 0.3231, 0, 0.6337], ["Pb", "2a", 0.6577, 0, 0.3081], ["Zr", "2a", 0.6818, 0, 0.8039], ["Ti", "2a", 0.0066, 0, 0.4733], ["Ti", "2a", 0.3522, 0, 0.1323], ["O", "2a", 0.2168, 0, 0.275], ["O", "2a", 0.5385, 0, 0.9697], ["O", "2a", 0.8699, 0, 0.6121], ["O", "4b", 0.1232, 0.2377, 0.6052], ["O", "4b", 0.2997, 0.2449, 0.9496], ["O", "4b", 0.4615, 0.2527, 0.2828]], "relaxed_in": "r²SCAN", "starting_structure": "a calculated one from the Alexandria database"}, "ground_state": {"method": "r²SCAN", "program": "dft", "energy_above_hull_meV_per_atom": 20, "magnetic_order": "none"}, "notes_on_the_results": {"notes": ["Electrons, whose edge lies at Γ: 0.70 mₑ along b, 0.78 at 33° from the normal to the ab plane and 370 at 33° from a, with a harmonic mean of 1.11. Their density-of-states mass, with all bands and valleys, is 3.35 mₑ. At the edge's own wavevector, the next band lies 0.90 eV higher. Among the states within 0.1 eV of the edge, that vertical distance falls to about 0.51 eV.", "With spin–orbit coupling the conduction bottom is at the zone-boundary point k = (1, 0, −0.5), so the electrons' masses may differ from these."]}, "run_times": {"this_property": ["r²SCAN single point with band energies, 5 runs (15 atoms, 48 k-points): from 8 s (bands at 85 k-points) to 17 s (bands at 320 k-points) on 16 vCPUs (AMD EPYC), summing to 73 s.", "BoltzTraP2, band interpolation and Boltzmann transport (15 atoms, 3 bands, 586 irreducible k-points): 5 s on 4 vCPUs (AMD EPYC).", "Together these used 20 vCPU-minutes."]}}